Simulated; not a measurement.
{"formula": "Sc6SnP2Se3", "space_group": "C2/m", "property": "relaxed structure and formation energy", "method": {"name": "r²SCAN", "program": "dft", "known_error": "On compounds other than oxides and halides in our tests, it missed measured formation enthalpies by 0.06 eV per atom and volumes by 1.6% on average. Its competing phases and elements may have used any of our builds. Put on one zero, their energies agreed within 0.13 meV per atom in nine of ten, but about one magnetic run in fifty ended in another state."}, "notes": ["A learned potential took the relaxation's first steps, and DFT finished it. No distortion of lower symmetry was looked for, except any that an order of spins or orbitals brings, so the crystal may be unstable against one.", "The values with spin–orbit coupling rest on a further run, with no atom moved. All the others leave it out.", "The hull is built from a list of measured and predicted phases of these elements, in the same method. Most of those were relaxed by a learned potential and then loosely by DFT, which in a few left the potential's cell as it was.", "In our tests the cohesive energies of 22 transition metals missed by 0.4 eV per atom on average, and a compound carries its elements' errors in proportion.", "The states at the Fermi level are averaged over about 0.1 eV.", "A label such as Sc1 counts that element's sites, in the structure's order.", "Our list of phases has no other structure of this formula, so none was compared."], "values": {"formation_energy_eV_per_atom": -1.615, "energy_above_hull_meV_per_atom": 55, "cohesive_energy_eV_per_atom": 5.1, "band_gap_eV": 0.0, "states_at_fermi_level_per_eV_per_atom": 0.38, "unenhanced_sommerfeld_coefficient_mJ_per_K2_per_mol_of_atoms": 0.9, "density_g_per_cm3": 4.58, "volume_Å3_per_atom": 20.77, "magnetic_order": "none", "formation_energy_with_spin_orbit_eV_per_atom": -1.616, "band_gap_with_spin_orbit_eV": 0.0, "states_at_fermi_level_with_spin_orbit_per_eV_per_atom": 0.38, "dimensions_of_bonding": 3, "is_polar": false, "nearest_neighbours_Å": {"Sc–P": 2.61, "Sc–Se": 2.7, "Sc–Sn": 2.8}, "neighbours": {"Sc1": "2 P at 2.65 Å, 3 Se (1 at 2.70 and 2 at 2.88 Å), 1 Sn at 2.83 Å and 7 Sc at 3.64 to 3.84 Å", "Sc2": "3 P (1 at 2.61 and 2 at 2.65 Å), 3 Se (2 at 2.84 and 1 at 2.88 Å) and 9 Sc at 3.60 to 3.84 Å [ScP₃Se₃ octahedron, angles 85 to 94°]", "Sc3": "1 P at 2.66 Å, 3 Se (2 at 2.70 and 1 at 2.84 Å) and 2 Sn at 2.80 Å [ScPSe₃, with angles of 88, 91, 93 and 178°]", "Sn": "6 Sc (4 at 2.80 and 2 at 2.83 Å) [octahedron, angles 85 to 95°]", "P": "6 Sc (1 at 2.61, 4 at 2.65 and 1 at 2.66 Å)", "Se1": "6 Sc (4 at 2.70 and 2 at 2.88 Å)", "Se2": "6 Sc (1 at 2.70, 3 at 2.84 and 2 at 2.88 Å)"}, "shortest_distances_of_other_pairs_Å": {"Sn–Sn": 3.84}, "lowest_mixture_of_other_formulas": [{"formula": "Sc2PSe", "space_group": "P6_3/mmc", "share_of_atoms": 0.667, "formation_energy_eV_per_atom": -1.861, "structure_is_by_analogy": true}, {"formula": "Sc5Se6", "space_group": "C2/m", "share_of_atoms": 0.131, "formation_energy_eV_per_atom": -1.941, "structure_is_from": "Alexandria"}, {"formula": "Sc5Sn3Se", "space_group": "P6_3/mcm", "share_of_atoms": 0.107, "formation_energy_eV_per_atom": -1.023, "structure_is_by_analogy": true}, {"formula": "ScSn", "space_group": "I4_1/amd", "share_of_atoms": 0.095, "formation_energy_eV_per_atom": -0.695, "structure_is_by_analogy": true}], "energy_above_that_mixture_meV_per_atom": 55}, "structure": {"cell": {"a": 16.979, "b": 3.842, "c": 7.863, "beta": 103.66}, "sites": [["Sc", "4i", 0.1712, 0, 0.1071], ["Sc", "4i", 0.1743, 0, 0.5715], ["Sc", "4i", 0.4934, 0, 0.7373], ["Sn", "2a", 0, 0, 0], ["P", "4i", 0.3321, 0, 0.6629], ["Se", "2c", 0, 0, 0.5], ["Se", "4i", 0.3347, 0, 0.1682]], "relaxed_in": "r²SCAN", "before_relaxation": {"source": "a calculated one from the Alexandria database", "space_group": "C2/m", "cell": {"a": 16.996, "b": 3.835, "c": 7.893, "beta": 103.51}, "sites": [["Sc", "4i", 0.1727, 0, 0.1091], ["Sc", "4i", 0.1744, 0, 0.5716], ["Sc", "4i", 0.4921, 0, 0.7341], ["Sn", "2a", 0, 0, 0], ["P", "4i", 0.332, 0, 0.6625], ["Se", "2c", 0, 0, 0.5], ["Se", "4i", 0.3359, 0, 0.1676]]}}, "notes_on_the_results": {"notes": ["Through its 2 P and 3 Se, Sc1 shares edges with 8 Sc, and corners with 9 Sc (Sc–P/Se–Sc 92 to 177°). Through its 3 P and 3 Se, Sc2 shares edges with 12 Sc, and corners with 6 Sc (Sc–P/Se–Sc 175 to 180°). Through its 1 P and 3 Se, Sc3 shares edges with 5 Sc, and corners with 10 Sc (Sc–P/Se–Sc 91 to 180°). That count leaves out Sn.", "The formation energy is relative to hcp Sc (ferromagnetic in r²SCAN, unlike the real metal; the moments lower that metal by about 40 meV per Sc atom), grey Sn, black P (measured enthalpies usually start from red P or else from white P, which lies higher) and trigonal Se.", "No lower state came from starting with parallel spins."]}, "run_times": {"relaxation_and_ground_state": ["The learned potential PET-MAD, first guess at the structure, which DFT may not use (12 atoms): 10 s on 4 vCPUs (Intel Xeon).", "r²SCAN single point, 2 runs (12 atoms): 18 s (36 k-points, spin-polarised) and 18 s (135 k-points, light settings) on 4 vCPUs.", "r²SCAN single point, 3 runs (12 atoms): from 6 s (135 k-points, spin-polarised, light settings) to 19 s (405 k-points) on 16 vCPUs (AMD EPYC), summing to 35 s.", "r²SCAN relaxation (12 atoms, 160 k-points, 5 steps): 11 s on 16 vCPUs (AMD EPYC).", "r²SCAN single point with band energies (12 atoms, 200 k-points, bands at 282 k-points): 17 s on 16 vCPUs (AMD EPYC).", "r²SCAN single point with density of states (12 atoms, 96 k-points, 768-point k-mesh for the density of states): 15 s on 16 vCPUs (AMD EPYC).", "r²SCAN+SOC single point with density of states (12 atoms, 96 k-points, 768-point k-mesh for the density of states): 49 s on 16 vCPUs (AMD EPYC).", "Together these used 37 vCPU-minutes."]}}